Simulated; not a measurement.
{"formula": "PdB2O4", "space_group": "I-42d", "property": "point defect", "of": {"defect": "B vacancy", "site": ["B", "8d", 0.9992, 0.25, 0.125]}, "method": {"name": "r²SCAN supercell at one k-point, searched from several starting structures in PBEsol, corrected for its size, and set against HSE06's band edges", "program": "VASP 6.6.1, with our DFT code for the band edges and the permittivity, and pydefect 0.10.1 for the correction"}, "notes": ["O₂ is taken as no richer than at 1000 K and 1 bar, and all else is at 0 K.", "The remaining notes are on the crystal's structure and ground state.", "In our tests on compounds of Rh, Ir, Pd, Pt or Au with oxygen or a halogen, the gap in r²SCAN was typically 30 to 50% narrower than HSE06's, which may itself be too wide."], "values": {"host_band_gap_eV": 2.92, "stable_charges": null, "transition_levels": [{"charges": "0/-1", "above_valence_band_eV": null, "below_conduction_band_eV": null}, {"charges": "-1/-2", "above_valence_band_eV": null, "below_conduction_band_eV": null}], "formation_energy_with_fermi_level_at_valence_band_top_eV": {"0": null, "-1": null, "-2": null, "-3": 11.52}, "formation_energy_with_fermi_level_in_mid_gap_eV": null, "growth_for_these_energies": {"favours_the_defect": "most", "chemical_potentials_from_elements_at_0_K_eV": {"B": -4.74}, "in_equilibrium_with": ["O₂ gas at 1000 K and 1 bar", "solid PdO from the Materials Project"]}, "opposite_growth": {"chemical_potentials_from_elements_at_0_K_eV": {"B": -4.5}, "in_equilibrium_with": ["elemental Pd", "solid B₂O₃ from the Materials Project"], "adds_to_formation_energy_eV": 0.25}, "unpaired_electrons": {"0": 3, "-1": 2, "-2": 1}}, "structure": {"cell": {"a": 11.685, "c": 5.709}, "sites": [["Pd", "4a", 0, 0, 0], ["Pd", "8d", 0.4196, 0.25, 0.125], ["B", "8d", 0.9992, 0.25, 0.125], ["B", "16e", 0.1483, 0.6846, 0.4465], ["O", "8d", 0.2487, 0.25, 0.125], ["O", "8d", 0.5893, 0.25, 0.125], ["O", "16e", 0.0698, 0.6625, 0.248], ["O", "16e", 0.0736, 0.1872, 0.2913]], "relaxed_in": "r²SCAN", "starting_structure": "a measured one from the Crystallography Open Database"}, "ground_state": {"method": "r²SCAN", "program": "our DFT code", "energy_above_hull_meV_per_atom": 0, "magnetic_order": "none"}, "notes_on_the_results": {"notes": ["Charges from +1 to −3 were calculated, in a supercell of 126 atoms whose images lie 11.7 Å apart. There, at one mean-value k-point, away from Γ, VASP relaxed 36 defect structures with PBEsol, and then, with r²SCAN, the best at each charge that the defect held. A relaxation stops, often at its first step in the second functional, once it is predicted to gain under 4 meV more in the first or 8 meV in the second, and that gain is counted. One that runs out of steps may have up to 50 meV left. The size correction (after Kumagai and Oba) uses a static permittivity of 6.3 to 6.5 by axis. Of two sites it is on the one that is lowest at a charge of −3, by 0.46 eV in PBEsol. Its other charges were started only there, and on another site its levels may differ.", "Aligned by the mean electrostatic potential, HSE06's valence-band top lies 1.04 eV below r²SCAN's, and its conduction-band bottom 0.71 eV above r²SCAN's, whose gap is 1.18 eV with the supercell's settings. Unless it is said below, a deep level stays put while those edges move, so its depth changes by that edge's shift.", "At a charge of −2, with one unpaired electron and 80% of the atoms' spin on two O and two Pd, its 4 nearest O (at first 1.48 Å away) move about 0.2 Å outwards. At a charge of −1, with two unpaired electrons and 73% of the atoms' spin on four O and two Pd, its 4 nearest O (at first 1.48 Å away) move about 0.2 Å outwards. At a charge of 0, with three unpaired electrons and 77% of the atoms' spin on four O and four Pd, its 4 nearest O (at first 1.48 Å away) move about 0.2 Å outwards. At a charge of +1, its 4 nearest O (at first 1.48 Å away) move about 0.2 Å outwards.", "The following capture's numbers are only for information, and aren't settled, since the energy of one of its two charges isn't. At a charge of −1 the defect can capture a hole from the valence-band top, which frees 1.52 eV. The atoms then move, by 0.6 amu^½ Å in mass-weighted distance, and give 0.20 eV to phonons, so the emission peaks at 1.32 eV. Of that relaxation, 0.14 eV is the correction for the cell's size, mostly for the ions' polarisation beyond it. The motion and its forces are only those within the cell. They relax too little within the cell for the phonons' energy to be told from noise, so the band's width isn't given. As it came, that energy is 103 meV, for a Huang–Rhys factor of 1.9, which is only for information. The two states' parabolas cross 2.2 eV up, which is the classical barrier to capture without light. Any error in HSE06's gap passes into these energies. With so little relaxation the barrier can't be told from noise either. In our tests in GaN, this method's emission peaks were 0.15 to 0.9 eV too low.", "At a charge of −1 or above, the vacancy's holes can bond the anions around it in many ways. So further starting structures brought those anions together, or moved one towards the empty site. The most promising new structures, if any, were also relaxed in r²SCAN, and count where it finds them clearly lower. A still lower one isn't ruled out. This method has missed carriers that trap themselves on low-spin Co in its oxides, so it may miss one on Pd here, and a level near a band edge may in truth be deeper. Not every starting structure settled in the search for a distortion that traps a hole at a charge of −3, so a lower state at a charge of −2 may have been missed.", "This method gives each carrier all of its band edge's move from r²SCAN to HSE06, or none of it, though a carrier may really take a part. Carriers that several atoms near the defect share are given none, which may leave the calculated state too low at a charge of +1, 0, −1 and −2. So the energy at a charge of +1, 0, −1 or −2 turns on that, and isn't settled. That leaves the list of stable charges, the formation energy in mid-gap and the levels (+1/0), (0/−1) and (−1/−2) unsettled.", "The energy at a charge of +1 turns on whether one of its orbitals shifts with a band edge from r²SCAN to HSE06, so neither that nor its levels are settled. The closed shell at a charge of −3 didn't come out stable, but may be, since in r²SCAN the size correction and the valence-band top's move to HSE06's come to over two thirds of its level's height. Whether a charge more positive than 0 is stable isn't known, since that turns on an energy that this method can't give.", "These numbers aren't settled, and are only for information. The charges that came out stable are +1, 0, −1 and −2. With the Fermi level at the valence-band top, the formation energy came out at 4.23 eV at a charge of +1, 4.46 eV at 0, 5.98 eV at −1 and 8.30 eV at −2. Counted from the valence-band top, the runs put the level (+1/0) at 0.23 eV, the level (0/−1) at 1.52 eV and the level (−1/−2) at 2.32 eV. In mid-gap the formation energy came out at 4.46 eV.", "At a charge of −3, where it isn't stable, the last carriers may be the band's own, which only so small a cell holds near the defect. The size correction reaches 2.8 eV, so the energy at a charge of −3 is less sure. Each charge's spin was chosen at a k-point that splits degenerate levels, and in PBEsol unless another came close there, so a higher one may be the true one. In such a compound of Pd, HSE06's gap may be too wide as well as too narrow, and the levels' depths err with it. The edges' error also passes into the formation energies of charged states, and of those with a shallow or localised carrier."], "on_the_method": {"known_error": "This sort of defect wasn't checked systematically, but donors' levels deeper than 0.1 eV were 0.4 eV from measured ones on average, and anion vacancies' 0.6 eV; formation energies were 0.5 eV off for Schottky and Frenkel pairs, nearly all in halides, and a like calculation of neutral oxygen vacancies was 0.8 eV off."}}, "run_times": {"this_property": ["Our DFT code, r²SCAN single point (42 atoms, 24 k-points): 22 s on 4 vCPUs (Intel Xeon).", "Our DFT code, HSE06 single point with band energies (42 atoms, 45 k-points, bands at 2 k-points): 4.4 min on 16 vCPUs (Intel Xeon).", "Our DFT code, r²SCAN single point with band energies (42 atoms, 45 k-points, bands at 4 k-points): 27 s on 4 vCPUs (Intel Xeon).", "Our DFT code, r²SCAN DFPT Γ-point phonons, permittivity and Born charges with their ground state (42 atoms, 81 k-points, further k-points of its own for the field's response): 5.7 min on 16 vCPUs (AMD EPYC).", "pydefect, finite-size charge corrections, 39 runs: 2 to 4 s each on 4 vCPUs, summing to 92 s.", "Its runs, timed or not, include those on the perfect crystal, and any on an element, but not those behind its hull of competing phases."]}}